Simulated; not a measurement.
{"material": "amorphous As₁₆Se₇₈Te₆", "family": "selector and phase-change alloys", "design": {"base": "Se", "second": "As", "second_percent": 16, "third": "Te", "third_percent": 6, "fourth": null, "fourth_percent": 0}, "nominal_atomic_percent": {"As": 16.0, "Se": 78.0, "Te": 6.0}, "method": "One cell of this glass, which learned potentials quenched from the melt and DFT then relaxed. One cell's values scatter about the glass's. The melts were cooled under a load, which was chosen to bring six trial glasses near their measured densities. So fast a quench leaves more disorder than a real glass has, and the composition may really crystallise or unmix. VASP then calculated the cells in r²SCAN+rVV10 at one k-point, without spin. A cell counts as relaxed if no force is over 0.15 eV/Å. A learned potential proposes how the ions follow a strain or a field, and directions in which it slides are pinned. That can leave one cell's modulus a fifth too high. The moduli are Voigt's averages, an upper bound. Neighbours are counted within 0.4 Å of the sum of their covalent radii but not across four-membered rings, and their means are over the atoms. The mean bond length averages each kind of bond's median. The formation energy is from the elements' crystals and molecules, whose runs had their own cutoff and k-meshes, with no correction. The electrons' responses are plain r²SCAN's. The spectrum is of independent electrons on a finer mesh, with the empty bands raised by HSE06's shift. Tauc's line is fitted where α is 100,000 to 400,000 per cm. The index is at 1550 nm, from that spectrum alone. The index leaves out the defects' absorption, below the Tauc gap or under 0.25 eV in r²SCAN. A nearly gapless cell's index can be a fifth from the others'.", "check_against_measurements": {"summary": "Against measurements on chalcogenide films and glasses, this method's mean error, and its root-mean-square error in a change, were: density 3% low and 4% (32 cases, and 1 with no value); Young's modulus 14% low and 20% (32 cases); index 7% high and 11% (18 cases); dielectric constant κ 4% high and 24% (8 cases, and 2 with no value); Tauc gap 22% low and 29% (27 cases). Over amorphous materials of all sorts, they were 1% high and 2% for 50 bond lengths, and 1% high and 13% for 53 coordination numbers. Between like materials the Tauc gap did no better than predicting no change. There were too few cases to judge dielectric constant κ. No formation energy or thermal conductivity was compared.", "properties": {"density": {"bar": "met", "least_change_taken_as_resolved": "10%"}, "Young's modulus": {"bar": "missed, with an error in a change of 20%, against a bar of 13% and 44% for predicting no change", "least_change_taken_as_resolved": "22%"}, "refractive index": {"bar": "missed, with an error in a change of 11%, against a bar of 3.5% and 22% for predicting no change", "least_change_taken_as_resolved": "13%"}, "mean bond length": {"bar": "missed, with an error in a change of 2.7% among films, against a bar of 2% and 22% for predicting no change", "least_change_taken_as_resolved": "4%"}, "mean coordination number": {"bar": "missed, with an error in a change of 13% (15% among films), against a bar of 10% and 69% for predicting no change", "least_change_taken_as_resolved": "17%"}}, "failed": {"Tauc gap, between like materials": "an error in a change of 29%, against a bar of 9% and 24% for predicting no change"}}, "atoms_in_the_cell": {"As": 16, "Se": 78, "Te": 6}, "density_g_per_cm3": 4.465, "youngs_modulus_gpa": 13.49, "mean_coordination": 2.22, "mean_bond_length_angstrom": 2.434, "formation_energy_ev_per_atom": 0.052, "refractive_index": 2.983, "tauc_gap_ev": 1.257, "bulk_modulus_gpa": 11.836, "shear_modulus_gpa": 5.149, "electronic_dielectric_constant": 8.601, "hse06_gap_between_levels_at_gamma_ev": 1.451, "failures": [], "structure_from_the_learned_potential": {"cubic_cell_side_angstrom": 14.455, "positions_angstrom": {"As": [[6.163, 6.639, 9.064], [3.641, 4.369, 10.621], [5.536, 9.755, 12.686], [14.345, 1.653, 9.437], [10.494, 4.667, 5.625], [11.092, 12.721, 12.661], [13.743, 11.308, 7.529], [6.28, 10.31, 9.407], [6.039, 0.479, 2.694], [12.868, 11.684, 1.096], [13.632, 4.238, 13.932], [6.02, 7.418, 0.768], [3.907, 8.848, 4.647], [13.368, 5.827, 10.708], [11.986, 8.158, 6.627], [2.428, 1.436, 6.494]], "Se": [[13.958, 1.352, 1.376], [7.186, 11.035, 11.514], [1.563, 3.515, 7.245], [0.133, 12.643, 14.198], [14.315, 3.805, 11.631], [5.739, 10.979, 0.33], [0.946, 3.078, 0.603], [8.127, 6.688, 1.815], [5.878, 10.049, 3.977], [6.083, 4.611, 10.328], [2.644, 5.685, 8.874], [2.917, 8.078, 1.798], [0.157, 6.395, 14.2], [10.557, 10.404, 12.222], [13.686, 6.447, 6.417], [0.08, 14.269, 8.062], [12.545, 13.044, 10.741], [9.615, 8.247, 0.892], [11.441, 6.403, 12.032], [6.815, 6.712, 5.366], [5.949, 0.991, 5.069], [9.683, 0.394, 0.595], [10.469, 8.115, 4.688], [13.986, 9.779, 2.094], [11.971, 5.081, 8.825], [4.68, 11.945, 3.294], [3.11, 6.063, 12.247], [9.927, 4.673, 11.355], [2.585, 9.567, 7.887], [9.42, 1.759, 3.627], [2.078, 13.678, 11.344], [3.136, 11.604, 10.923], [11.332, 1.217, 4.928], [4.745, 6.622, 4.226], [8.388, 7.473, 9.673], [6.617, 5.224, 7.156], [7.155, 2.414, 1.71], [10.655, 11.546, 5.614], [3.777, 1.125, 2.222], [7.98, 11.652, 0.552], [0.733, 7.165, 4.725], [6.784, 7.732, 12.976], [14.336, 9.015, 9.918], [12.244, 3.351, 4.618], [3.273, 0.672, 9.985], [8.511, 1.111, 8.487], [8.554, 3.306, 5.173], [6.04, 12.396, 8.213], [1.753, 9.236, 13.268], [3.183, 11.778, 8.493], [5.903, 4.263, 2.455], [13.165, 0.794, 11.468], [8.435, 13.183, 7.973], [13.385, 6.192, 1.77], [8.207, 9.372, 8.296], [12.398, 10.181, 9.201], [12.22, 13.034, 6.864], [13.233, 9.912, 5.609], [5.172, 1.097, 11.38], [0.793, 1.69, 4.706], [9.893, 4.16, 0.521], [8.453, 4.68, 13.155], [0.539, 5.365, 3.254], [9.219, 13.705, 11.498], [10.882, 6.036, 3.708], [1.184, 12.069, 4.88], [4.339, 2.643, 5.55], [4.558, 8.688, 7.013], [10.465, 1.336, 9.782], [2.852, 7.654, 10.472], [10.952, 2.226, 14.259], [4.122, 2.064, 13.191], [9.149, 10.229, 2.039], [8.849, 13.045, 5.642], [5.086, 5.186, 0.451], [3.504, 0.177, 0.105], [12.534, 9.575, 13.187], [12.82, 13.284, 2.938]], "Te": [[3.496, 12.89, 5.387], [1.901, 10.239, 1.25], [7.763, 0.231, 13.403], [0.125, 10.8, 12.02], [12.12, 2.604, 8.151], [0.805, 14.132, 3.036]]}}, "structure_relaxed_by_dft": {"cubic_cell_side_angstrom": 14.456, "positions_angstrom": {"As": [[6.135, 6.51, 9.076], [3.652, 4.565, 11.023], [5.725, 9.592, 12.956], [0.046, 1.637, 9.892], [11.19, 4.553, 5.678], [10.856, 12.744, 12.455], [13.383, 11.707, 7.208], [6.042, 10.147, 9.558], [6.28, 0.369, 2.95], [12.752, 11.702, 0.959], [13.867, 4.232, 13.912], [6.152, 7.063, 0.657], [3.897, 8.792, 4.754], [13.477, 6.22, 10.81], [12.207, 8.262, 7.051], [2.344, 1.372, 6.478]], "Se": [[14.033, 1.57, 1.367], [7.056, 11.032, 11.582], [1.52, 3.509, 7.125], [14.362, 12.786, 14.029], [0.164, 4.128, 11.614], [6.167, 10.591, 0.681], [1.222, 3.13, 0.65], [8.159, 6.478, 1.949], [5.958, 10.006, 4.478], [6.06, 4.53, 10.41], [2.617, 5.841, 9.249], [3.297, 8.528, 1.553], [0.043, 6.505, 14.331], [10.376, 10.403, 11.924], [13.864, 6.552, 6.571], [14.048, 0.238, 7.944], [12.387, 13.269, 10.586], [9.841, 7.803, 1.011], [11.455, 6.511, 12.11], [6.797, 6.502, 5.257], [5.99, 0.891, 5.326], [9.6, 0.104, 0.817], [10.097, 7.836, 5.776], [13.989, 9.8, 1.894], [12.307, 5.421, 8.892], [4.86, 11.835, 3.5], [3.383, 6.453, 12.512], [10.176, 4.645, 11.318], [2.083, 9.361, 7.819], [9.616, 1.676, 3.768], [2.214, 13.948, 10.965], [2.839, 11.676, 10.82], [11.776, 1.36, 4.673], [4.71, 6.581, 4.157], [8.331, 7.402, 9.66], [6.582, 5.113, 7.14], [7.02, 2.487, 2.037], [10.206, 11.365, 5.537], [3.931, 0.51, 2.345], [8.398, 11.32, 0.69], [0.787, 7.429, 4.766], [7.169, 7.654, 13.035], [13.723, 9.249, 9.729], [12.466, 3.487, 3.985], [3.81, 0.772, 9.876], [9.146, 1.611, 7.282], [8.892, 3.233, 5.405], [5.818, 12.204, 8.31], [1.503, 9.281, 13.028], [2.56, 11.585, 8.401], [5.146, 3.929, 2.103], [12.932, 1.008, 11.561], [7.994, 12.993, 7.975], [13.413, 6.213, 1.925], [7.964, 9.325, 8.356], [12.046, 10.763, 9.03], [11.542, 13.102, 6.529], [13.105, 9.929, 5.568], [5.39, 1.226, 11.639], [0.865, 1.6, 4.558], [10.018, 3.871, 0.54], [8.69, 4.408, 13.099], [0.773, 5.612, 3.324], [9.096, 14.051, 11.484], [10.755, 6.295, 4.163], [1.155, 12.025, 4.655], [4.339, 2.541, 5.609], [4.14, 8.456, 7.162], [10.534, 2.447, 8.869], [2.664, 7.836, 10.65], [10.971, 1.825, 14.454], [3.877, 1.855, 13.309], [9.575, 9.833, 2.145], [8.271, 12.677, 5.642], [5.42, 4.829, 14.403], [3.803, 14.278, 0.137], [12.291, 9.709, 13.092], [12.775, 13.277, 2.812]], "Te": [[3.426, 12.8, 5.404], [1.862, 10.389, 0.957], [7.658, 14.339, 13.593], [14.292, 10.967, 11.89], [13.143, 2.812, 7.93], [0.766, 14.082, 2.858]]}}, "run_times": ["melt and quench on a learned NEP in LAMMPS, and an anneal on PET-MAD-S 1.6, 6 runs (100 atoms): 822 to 1,142 s each on 4 vCPUs (AMD EPYC, Intel Xeon).", "r²SCAN+rVV10 relaxation in VASP, 6 runs (100 atoms): 973 to 2,792 s each on 16 vCPUs (AMD EPYC, Intel Xeon).", "r²SCAN response to a field in VASP (100 atoms): 1,213 s on 16 vCPUs (Intel Xeon).", "r²SCAN+rVV10 force constants in VASP (100 atoms): 662 s on 16 vCPUs (AMD EPYC).", "r²SCAN+rVV10 elastic constants in VASP, 5 runs (100 atoms): 999 to 1,402 s each on 16 vCPUs (AMD EPYC, Intel Xeon).", "HSE06 levels in VASP, 3 runs (100 atoms): 263 to 316 s each on 16 vCPUs (AMD EPYC, Intel Xeon).", "r²SCAN optical spectrum in VASP, 3 runs (100 atoms): 518 to 651 s each on 16 vCPUs (AMD EPYC).", "r²SCAN response to a field in VASP, with no result, 2 runs: 87 to 88 s each on 16 vCPUs (AMD EPYC, Intel Xeon)."]}